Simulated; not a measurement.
{"formula": "PrNiIn4", "space_group": "Cmcm", "property": "vacancy", "of": {"defect": "In vacancy", "site": ["In", "4a", 0, 0, 0], "charge": 0}, "method": {"name": "r²SCAN supercell, relaxed in a fixed cell", "program": "our DFT code", "known_error": "In 25 pure metals the vacancy's energy was 0.3 eV from the measured one on average and up to 1.1 eV off; no alloy or metallic compound was checked, and of magnetic compounds only two oxides, whose O vacancies were 0.3 and 0.9 eV too high."}, "notes": ["It is in a supercell of 48 atoms that repeats every 10.8 Å.", "The 4f electrons of Pr are held in the core, so their moments are left out, and their number can't change beside a vacancy.", "In the compound the chemical potential of In is at most its element's, and wherever it is lower, the vacancy costs less by as much.", "An element's sites are numbered in the order in which the structure lists them.", "The remaining notes are on the crystal's structure and ground state.", "Pr is calculated as trivalent, with its 4f electrons held in the core, so their moment and levels are left out. Its PAW file is pslibrary's, regenerated with an added f projector that was set by agreement with VASP."], "values": {"formation_energy_with_its_atom_put_in_its_element_eV": 0.9, "the_same_with_no_atom_moved_eV": 1.07, "element_as": "tetragonal In (space group I4/mmm)", "change_of_net_moment_without_4f_moments_muB": 0.0}, "structure": {"cell": {"a": 4.457, "b": 16.854, "c": 7.22}, "sites": [["Pr", "4c", 0, 0.3835, 0.25], ["Ni", "4c", 0, 0.7259, 0.25], ["In", "4a", 0, 0, 0], ["In", "4c", 0, 0.5761, 0.25], ["In", "8f", 0, 0.1895, 0.0484]], "relaxed_in": "r²SCAN", "starting_structure": "a calculated one from the Materials Project"}, "ground_state": {"method": "r²SCAN", "program": "our DFT code", "energy_above_hull_meV_per_atom": 0, "magnetic_order_without_4f_moments": "none"}, "notes_on_the_results": {"notes": ["Of the sites that DFT relaxed, the cheapest is In1.", "Relaxing moves the nearest atoms: 8 In by 0.05 to 0.17 Å inwards; 4 Pr by 0.06 Å outwards.", "A learned potential (PET-OMat) gave DFT its first guesses, and found no other low minimum by pushing the atoms around this vacancy. Also relaxed: In2, 0.15 eV higher (its largest move is In's 0.13 Å); In3, 0.57 eV higher (its largest move is In's 0.33 Å). Part of that comparison is only on the relaxation's coarser k-points."]}, "run_times": {"this_property": ["The learned potential PET-OMat, relaxations of a supercell with a vacancy (47 atoms, 3 defect positions): 35 s on 16 vCPUs (Intel Xeon).", "Our DFT code, r²SCAN relaxation in a fixed cell, 5 runs (18 k-points): from 36 s (48 atoms, 4 steps) to 1.9 min (47 atoms, 5 steps) on 16 vCPUs, summing to 4.8 min.", "Our DFT code, r²SCAN single point, 14 runs: from 19 s (47 atoms, 18 k-points) to 3.0 min (47 atoms, 150 k-points) on 16 vCPUs, summing to 20 min.", "Our DFT code, r²SCAN single point (12 atoms, 72 k-points): 14 s on 4 vCPUs (AMD EPYC).", "Together these used 6.8 vCPU-hours.", "Its runs, timed or not, include those on the perfect crystal, but not any shared ones behind its element's energy."]}}